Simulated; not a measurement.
{"fragment": "(CH3)3CNH2", "formula": "C4H11N", "covered_by": "F*, 12 in the cell, or 10.7 a nm²", "face": "Mo(110)", "about": "Part of a network of reactions for the thermal atomic layer deposition of Mo on itself. The slab was cut from the crystal at rev-vdW-DF2's lattice (a = 3.149 Å), and is 6.7 Å thick, with its lowest 50% of atoms held. In rev-vdW-DF2's tests of this slab with Cl, CO and an adatom, a finer k-mesh than the energies' moved an energy of adsorption by up to 0.03 eV (1.5%), a wider cell (where the site was the same) by 0.02 eV (0.8%), and more held layers by 0.02 eV (0.9%), where the percentages are of those energies' mean size. ", "method": "Plane-wave PAW DFT in our DFT code. rev-vdW-DF2 made the structures and vibrations, from starts that learned potentials proposed, and r²SCAN+rVV10, optB88-vdW and RPBE are single points on those structures. optB88-vdW is close kin to rev-vdW-DF2, so their agreement shows little. RPBE has no dispersion, so it binds large fragments too weakly, to the slab and to each other. A star marks what is adsorbed. Energies are electronic, with no zero-point energy unless they say so. PET-MAD ran with D3 dispersion. The slab is Mo64, with its lowest 32 atoms held, in a cell of 1.12 nm² by 25 Å, with a dipole correction. Its k-mesh is 2×2 shifted for structures and 3×3 for energies, which are extrapolated from a Gaussian smearing of 0.2 eV. Each energy had a search for lower electronic states. rev-vdW-DF2's also tested for a magnet, and the other methods have spin only where it found one. In a bond or a structure the slab's atoms are marked (s) and the layer's (l), and z is from the slab's highest atom under the layer alone. Atoms count as bonded within 1.22 times the sum of their covalent radii plus 0.1 Å, and hollows of different stacking aren't told apart. Wavenumbers are with the slab held still, so by the reduced mass the stretch of a bond to one of its atoms is too low, by up to about half where that atom is much the lighter. The layer is held still too, so the stretch of a heavy atom's bond to one of its light atoms can be several times too low. The layer's copies are spectators, and whatever the equation names is added to them. Every structure has that same count, which stay whole on the slab but are arranged anew, and its energy is taken against the layer alone, as its own search arranged it, which needn't be the lowest way. What is added can squeeze the spectators into the rest of a small cell, which can cost more than on a wide face at this coverage. Only a metal atom that is added, bare or in a complex, may bond to spectators, and not if one of its ligands is their like. Any other bond to one counts as another species, and so as another step. Whether such a layer would form, or last at a process's temperature, isn't tested here.", "the_layer_alone_in_rev-vdW-DF2": {"copies_by_their_bonds": {"F to 3 Mo": 8, "F to 2 Mo": 4}}, "known_errors": ["Against 9 binding energies of H, O and small molecules on Ru, Rh and Ir, derived from measurements, the mean absolute error was 0.33 eV (29% of the mean size) in rev-vdW-DF2, 0.49 (43%) in r²SCAN+rVV10, 0.33 (29%) in optB88-vdW and 0.29 (25%) in RPBE. In rev-vdW-DF2, all of them were too strong. RPBE's error is mostly that of NH₃ and two alkanes, which it binds too weakly or not at all. In rev-vdW-DF2, 7 differences between them of over 0.2 eV (0.61 on average) were 25% off, and 100% had the right sign. So rev-vdW-DF2 missed our pass mark (0.2 eV and 25%, with differences under 50% off and 85% right in sign). Trends between faces are barely tested. No measured case had a halogen, a precursor or a large ligand, or was on Mo or a compound.", "That check is of clean faces. Among spectators only two values were checked, water's binding among O on Ru and CO's barrier to burning among O on Rh (with 0.44 of a layer, against the measured 0.5), and the mean absolute error was 0.18 eV (20% of the mean size) in rev-vdW-DF2, 0.33 (37%) in r²SCAN+rVV10, 0.18 (21%) in optB88-vdW and 0.27 (30%) in RPBE. These are too few for a pass.", "A lower arrangement may exist. A fragment that is no step's reactant has seldom had such a start.", "Of 161 random states and tops on covered faces, a search twice as long from another seed found one lower by over 0.1 eV for 29 (18%), by 1.12 eV at most, and only a higher one for 25. It found one for 1 of the 2 that had none.", "In 14 random cases with no spin in the narrower cells, VASP's r²SCAN+rVV10 gave the saddles' heights over their two ends within 0.008 eV of this program's on average (1.0% of their mean size), and 0.04 eV at worst."], "search": "The learned potential PET-MAD relaxed 72 starts, and then 32 changes to the lowest. Another learned potential relaxed the lowest again. DFT relaxed 5 of the proposed structures.", "reaction": "(CH3)3CNH2(g) → (CH3)3CNH2*", "its_energy_eV": {"covered": {"rev-vdW-DF2": -1.56, "r²SCAN+rVV10": -1.59, "optB88-vdW": -1.7, "RPBE": -0.59, "range": "1.11 eV, 82% of their mean size (0.14 eV without RPBE)", "signs": "agree"}, "clean": {"rev-vdW-DF2": -1.34, "r²SCAN+rVV10": -1.49, "optB88-vdW": -1.4, "RPBE": -0.36}}, "rise_from_the_clean_face_eV": {"rev-vdW-DF2": -0.22, "r²SCAN+rVV10": -0.1, "optB88-vdW": -0.29, "RPBE": -0.23, "range": "0.19 eV, 90% of their mean size (0.19 eV without RPBE)", "signs": "agree"}, "in_rev-vdW-DF2": {"bonded": "N to 1 Mo", "bonded_on_the_clean_face": "N to 1 Mo", "bonds_to_the_slab_Å": {"N14–Mo(s)": [2.32]}, "own_bonds_Å": {"C1–C5": 1.52, "C5–C6": 1.54, "C5–C10": 1.52, "C5–N14": 1.52}, "bader_charge_e": 0.17, "bader_charges_e": {"C1": 0.02, "C5": 0.3, "C6": 0.02, "C10": 0.02, "N14": -1.04}, "work_function_eV": {"the_layer_alone": 5.59, "with_it": 4.84}, "wavenumbers_cm-1": "42 69 81 112 143 174 197 253 281 329 352 404 431 503 598 724 844 905 919 931 995 1009 1136 1146 1167 1264 1331 1354 1357 1382 1418 1423 1425 1443 1456 1459 1556 2937 2945 2949 3004 3012 3015 3018 3023 3045 3268 3329", "to_the_nearest_spectators_Å": ["H15–F(l) 1.98", "H16–F(l) 2.22", "H4–F(l) 2.32"], "structure_Å": "C1 0.00 0.00 3.61; H2 -0.15 -1.09 3.54; H3 0.50 0.22 4.56; H4 0.68 0.30 2.80; C5 -1.32 0.75 3.53; C6 -2.23 0.36 4.71; H7 -3.21 0.86 4.64; H8 -2.39 -0.73 4.74; H9 -1.76 0.66 5.65; C10 -1.13 2.26 3.49; H11 -0.60 2.59 4.40; H12 -0.52 2.57 2.63; H13 -2.09 2.79 3.44; N14 -2.06 0.31 2.26; H15 -2.26 -0.69 2.39; H16 -2.97 0.78 2.31; Mo(s) -1.49 0.30 0.01; F(l) -1.98 -2.46 1.54; F(l) -3.81 2.67 1.50; F(l) 2.62 -0.13 1.59"}, "run_times": ["a search for a fragment's layers with the learned potential PET-MAD (90 atoms): 5,253 s on 16 vCPUs (AMD EPYC).", "anneals by molecular dynamics, and relaxations with a learned potential, and not DFT (76 atoms): 202 s on one shared H100.", "relaxations with a learned potential, and not DFT, 2 runs (76 to 92 atoms): 2 s each on one shared H100.", "rev-vdW-DF2 relaxation of a slab in our DFT code, 10 runs (76 to 92 atoms): 44 to 875 s each on 16 vCPUs (AMD EPYC, Intel Xeon).", "rev-vdW-DF2 single point on a slab in our DFT code, with a search for lower electronic states, 4 runs (76 to 92 atoms): 30 to 825 s each on 16 vCPUs (AMD EPYC, Intel Xeon).", "a search for a fragment's poses with the learned potential PET-MAD (80 atoms): 191 s on 16 vCPUs (AMD EPYC).", "a search for a fragment's poses among spectators with the learned potential PET-MAD (92 atoms): 621 s on 16 vCPUs (Intel Xeon).", "r²SCAN+rVV10 single point on a slab in our DFT code, with a search for lower electronic states, 2 runs (76 to 92 atoms): 131 to 382 s each on 16 vCPUs (AMD EPYC, Intel Xeon).", "optB88-vdW single point on a slab in our DFT code, with a search for lower electronic states, 2 runs (76 to 92 atoms): 52 to 90 s each on 16 vCPUs (AMD EPYC, Intel Xeon).", "RPBE single point on a slab in our DFT code, with a search for lower electronic states, 2 runs (76 to 92 atoms): 49 to 64 s each on 16 vCPUs (AMD EPYC).", "rev-vdW-DF2 force constants of an adsorbate by finite differences in our DFT code, 3 runs (92 atoms): 777 to 1,007 s each on 16 vCPUs (AMD EPYC, Intel Xeon)."]}